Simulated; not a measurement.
{"formula": "SrAgAuSn2", "space_group": "I-4m2", "property": "optical response and colour of a metal", "method": {"name": "r²SCAN", "program": "dft", "known_error": "In our tests on 21 metals, its reflectance near 633 nm missed the measured one by 4 percentage points in the median, but by 19 to 28 in copper, TiN and AuAl₂, and in an earlier test by 38 in VN."}, "notes": ["The spectrum is that of independent particles, without local fields or spin–orbit coupling. The free electrons' damping isn't calculated, but taken as 0.1 eV. The transitions between bands are smeared by 0.1 eV, and their lifetimes, which would smooth peaks and dips, are left out.", "A reflectance is a flat surface's at normal incidence, and the colour is that of its mirror reflection in daylight. They and ε are means over polarisations. The film is free-standing and has that mean ε, and the sunlight is AM1.5G. The sphere is far smaller than the wavelength, and a value for a range is a mean over photon energy. The dip is the lowest clear local minimum from 390 to 750 nm, and its place is only rough.", "r²SCAN puts the filled d bands of Ag and Au too high, so any transitions from them begin too low, in a true metal by some tenths of an eV.", "The lowest plasmon is taken as the first energy at which ε₁ rises through zero with an ε₂ under 2, or under 5 if that zero is sharp. The strongest peak of energy loss can lie far higher. Over 8 eV ε₁ often grazes zero, so the plasmon can be many eV wide, and another zero could have counted. Its energy hasn't been tested against measurement."], "structure": {"cell": {"a": 4.73, "c": 11.407}, "sites": [["Sr", "2a", 0, 0, 0], ["Ag", "2c", 0, 0.5, 0.25], ["Au", "2d", 0, 0.5, 0.75], ["Sn", "4e", 0, 0, 0.3757]], "relaxed_in": "r²SCAN", "starting_structure": "a calculated one from the Alexandria database"}, "values": {"unscreened_plasma_energy_of_free_electrons_eV": 5.48, "least_unscreened_plasma_energy_over_polarisations_eV": 4.94, "polarisation_of_plasmon_and_onset": "along c", "lowest_plasmon_eV": 11.67, "interband_onset_eV": null, "reflectance_percent": {"450 nm": 53, "550 nm": 47, "633 nm": 42, "650 nm": 42}, "permittivity_at_633_nm": {"ε1": 5.1, "ε2": 12}, "dip_in_reflectance": {"wavelength_nm": 720, "reflectance_percent": 38}, "interband_ε2": {"0.5 eV": 20, "0.75 eV": 17, "1 eV": 10, "1.25 eV": 9.3, "1.5 eV": 7.7, "2 eV": 12, "3 eV": 15, "5 eV": 5.3}, "colour_CIELAB": {"L*": 74, "a*": -2, "b*": -7, "C*": 7}, "sunlight_absorbed_by_an_opaque_piece_percent": 44, "daylight_through_a_10_nm_film_percent": 29, "width_of_hyperbolic_range_eV": 0.0, "absorption_of_a_small_sphere_in_water_um2_per_um3": {"400 to 700 nm": 15, "700 to 1350 nm": 10}, "mean_interband_ε2_from_800_to_2500_nm": 12}, "ground_state": {"method": "r²SCAN", "program": "dft", "energy_above_hull_meV_per_atom": 21, "magnetic_order": "none"}, "notes_on_the_results": {"notes": ["The free electrons' plasma energy is 5.48 eV (4.9 across c and 6.4 along c). The plasmon is given for light polarised along c, where the crystal conducts best. With the transitions between bands, the lowest plasmon lies at 11.67 eV, where that polarisation's ε₁ rises through zero and ε₂, with the free electrons' part, is 0.79.", "Up to 8 eV, the mean ε₂ of the transitions between bands has a local peak of 19 at 2.5 eV. For light polarised along c, the ε₂ of the transitions between bands is already over 1 at 0.3 eV, the lowest energy that is looked at, so no onset is given. A clear window, in which it stays under 1 just above the plasmon, is looked for only where the plasmon lies under 5 eV.", "At 633 nm, by axis, ε is 8.2 + 11i across c and −1.0 + 14i along c. Depending on the polarisation, it reflects 38% across c and 50% along c, a contrast of 11 points by the unrounded values.", "Between 0.5 and 5 eV, a small sphere of it in water absorbs with its most prominent peak at 1.63 eV, where its cross-section for each volume is 15 μm² per μm³ and ε is −5.0 + 7.8i for the polarisation that absorbs most. By 5 eV that cross-section has risen further, to 99. The sphere's plasmon needs ε₁ near −3.5 and a small ε₂.", "From 1.44 eV to 2.80 eV, ε₁ is negative for one polarisation and positive for another. But to count as hyperbolic it has to be larger in size than ε₂ in both, and no such range is 0.05 eV wide. Within that stretch it comes nearest at 1.65 eV, where ε is 4.3 + 8.7i across c and −4.2 + 8.1i along c."]}, "run_times": {"this_property": ["r²SCAN single point with independent-particle optics (5 atoms, 512 k-points, 80 bands, k·p interpolation between the k-points): 72 s on 4 vCPUs (AMD EPYC)."]}}